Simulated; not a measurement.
{"formula": "TiCo", "space_group": "Pm-3m", "property": "the elastic constants, and the bulk, shear and Young's moduli", "method": {"name": "small strains, starting from the crystal as relaxed in OFR2", "program": "VASP 6.6.1", "run_in": "OFR2", "as_run": ["VASP strained the relaxed crystal, in OFR2."], "in_general": "The cell is strained slightly along each independent direction, its atoms are relaxed, and the elastic constants are read from the stresses, in the ground state's own method and magnetic order. The moduli are Hill's means for a dense polycrystal at 0 K. They say how a perfect crystal gives at first, and nothing of when it yields or breaks. Our DFT code, VASP or ABINIT gives the forces and stresses, and our own scripts fit the constants to them. Outside our DFT code they also relax the atoms, and they correct VASP's stress for its cutoff."}, "notes": ["VASP strained the relaxed crystal, in OFR2."], "caution": "Some of these results are doubtful; see the notes after them.", "values": {"bulk_modulus_in_GPa": null, "shear_modulus_in_GPa": null, "Young's_modulus_in_GPa": null}, "structure": {"cell": {"a": 2.969}, "sites": [["Ti", "1a", 0, 0, 0], ["Co", "1b", 0.5, 0.5, 0.5]], "relaxed_in": "OFR2", "starting_structure": "a calculated one from the Materials Project"}, "notes_on_the_results": {"notes": ["Stiffness: no reliable result. A strained cell lies 0.5 meV per atom lower than it would if its stress were linear in the strain, so the stresses give no reliable elastic constants. That can happen where a strain lets an open shell's orbitals or spins settle into another state, or where the crystal is near an instability.", "A linear fit to the stresses all the same gives, in GPa, C₁₁ = 285, C₁₂ = 123, C₄₄ = 79.5 (atoms relaxed under strains of about 2%). Hill's mean of those gives a bulk modulus of 177 GPa and a shear modulus of 80.1 GPa. These numbers may be far off, and don't count as results."]}, "run_times": {"this_calculation": ["The learned potential PET-OMat, finite-difference Hessian to precondition DFT's relaxation, 3 runs (2 atoms): 1 s each on 4 vCPUs (AMD EPYC), summing to 3 s.", "VASP, OFR2 relaxation in a fixed cell for the elastic constants, 2 runs (2 atoms, 27×27×27 k-mesh, spin-polarised, 1 step): 30 to 45 min each on 32 vCPUs (AMD EPYC).", "VASP, OFR2 relaxation in a fixed cell for the elastic constants (2 atoms, 27×27×27 k-mesh, spin-polarised, 1 step): 12 min on 16 vCPUs (AMD EPYC).", "Together these used 43 vCPU-hours."]}}